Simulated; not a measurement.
{"formula": "PdSn3", "space_group": "Cmcm", "property": "Mössbauer parameters", "of": {"nucleus": "119Sn"}, "method": {"name": "r²SCAN", "program": "dft", "known_error": "In our tests its isomer shifts missed 27 measured ones by 0.12 mm/s on average, and its splittings were typically a quarter off, and too large for tin(II)."}, "notes": ["The parameters are for atoms at rest. Velocities are for the γ ray of 23.87 keV. The splitting has the sign of eQVzz, for the excited level's tabulated quadrupole moment Q of −132 mb (Stone, IAEA, INDC(NDS)-0833, 2021). A site's number counts its element's sites in the structure's order.", "The isomer shift is against CaSnO₃ or SnO₂, from the density at the nucleus by a straight line that is fitted to the measured shifts of 27 sites. How well it ranks similar crystals hasn't been tested.", "Spin–orbit coupling is left out, which can move the gradients at and beside Sn. In our tests it moved some heavy elements' by next to nothing, and Bi's in Bi₂Se₃ by over half.", "The remaining notes are on the crystal's structure and ground state.", "r²SCAN puts grey tin, the reference for Sn, about 0.1 eV per atom too far below white tin, the metal (against the real difference in Mehl et al., arXiv:2010.07168). So a metal's formation energy can be about 0.1 eV too high for each Sn atom, as our fit to measured intermetallics also finds, with a wide scatter. That changes its energy above the hull only where elemental Sn is a competing phase."], "caution": "The crystal's structure or ground state is in some doubt; see the notes after the results.", "structure": {"cell": {"a": 4.173, "b": 10.446, "c": 8.564}, "sites": [["Pd", "4c", 0, 0.2302, 0.25], ["Sn", "4c", 0, 0.9228, 0.25], ["Sn", "8f", 0, 0.3583, 0.5443]], "relaxed_in": "r²SCAN", "starting_structure": "a calculated one from the Alexandria database"}, "values": {"sites": {"Sn1": {"isomer_shift_mm_per_s": 2.91, "quadrupole_splitting_mm_per_s": 0.33, "Vzz_1e21_V_per_m2": -3.78, "asymmetry": 0.53, "Vzz_axis": "along a"}, "Sn2": {"isomer_shift_mm_per_s": 2.54, "quadrupole_splitting_mm_per_s": -0.24, "Vzz_1e21_V_per_m2": 2.91, "asymmetry": 0.27, "Vzz_axis": "along b"}}, "mean_isomer_shift_mm_per_s": 2.66}, "ground_state": {"method": "r²SCAN", "program": "dft", "energy_above_hull_meV_per_atom": 156, "magnetic_order": "none"}, "notes_on_the_results": {"notes": ["By Löwdin's projections, Sn1's valence shell holds 1.71 s and 2.23 p electrons, of which the p orbital along the axis of Vzz holds 0.77 electrons, and the two across it 0.73 each on average; Sn2's valence shell holds 1.58 s and 2.45 p electrons, of which the p orbital along the axis of Vzz holds 0.78 electrons, and the two across it 0.84 each on average. These counts move charge from anions to cations, so they compare only between sites with like neighbours, and to about 0.03 electron. In our tests an imbalance of under 0.2 electron followed the gradient poorly. In a few test crystals an s electron was worth about +3.6 mm/s of shift, and a p electron −0.4.", "The remaining notes are on the crystal's structure and ground state.", "Another structure of this formula, a measured one (COD 1536193) in space group Cmce, lies 106 meV per atom below the crystal."]}, "run_times": {"this_property": ["r²SCAN single point with electric field gradients, 2 runs (8 atoms): 7 s (1,024 k-points) and 22 s (2,160 k-points) on 16 vCPUs.", "r²SCAN single point (8 atoms, 480 k-points): 37 s on 4 vCPUs (Intel Xeon).", "Together these used 10 vCPU-minutes."]}}